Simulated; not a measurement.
{"formula": "Pd8Au2Ge", "space_group": "C2/m", "property": "optical response and colour of a metal", "method": {"name": "r²SCAN", "program": "dft", "known_error": "In our tests on 21 metals, its reflectance near 633 nm missed the measured one by 4 percentage points in the median, but by 19 to 28 in copper, TiN and AuAl₂, and in an earlier test by 38 in VN."}, "notes": ["The spectrum is that of independent particles, without local fields or spin–orbit coupling. The free electrons' damping isn't calculated, but taken as 0.1 eV. The transitions between bands are smeared by 0.1 eV, and their lifetimes, which would smooth peaks and dips, are left out.", "A reflectance is a flat surface's at normal incidence, and the colour is that of its mirror reflection in daylight. They and ε are means over polarisations. The film is free-standing and has that mean ε, and the sunlight is AM1.5G. The sphere is far smaller than the wavelength, and a value for a range is a mean over photon energy.", "The lowest plasmon is taken as the first energy at which ε₁ rises through zero with an ε₂ under 2, or under 5 if that zero is sharp."], "structure": {"cell": {"a": 14.199, "b": 4.22, "c": 5.734, "beta": 99.43}, "sites": [["Pd", "4i", 0.0875, 0, 0.4275], ["Pd", "4i", 0.1645, 0, 0.9041], ["Pd", "4i", 0.3512, 0, 0.8184], ["Pd", "4i", 0.465, 0, 0.2543], ["Au", "4i", 0.2789, 0, 0.3514], ["Ge", "2a", 0, 0, 0]], "relaxed_in": "r²SCAN", "starting_structure": "a calculated one from the Alexandria database"}, "values": {"unscreened_plasma_energy_of_free_electrons_eV": 3.41, "least_unscreened_plasma_energy_over_polarisations_eV": 2.58, "polarisation_of_plasmon_and_onset": "in the direction in which the crystal conducts best", "lowest_plasmon_eV": null, "interband_onset_eV": null, "reflectance_percent": {"450 nm": 56, "550 nm": 62, "633 nm": 65, "650 nm": 66}, "permittivity_at_633_nm": {"ε1": -10, "ε2": 19}, "interband_ε2": {"0.5 eV": 125, "0.75 eV": 70, "1 eV": 51, "1.25 eV": 39, "1.5 eV": 29, "2 eV": 19, "3 eV": 11, "5 eV": 5.4}, "plasmonic_quality_−ε1/ε2_at_633_nm": 0.52, "colour_CIELAB": {"L*": 83, "a*": 0, "b*": 5, "C*": 5}, "sunlight_absorbed_by_an_opaque_piece_percent": 33, "daylight_through_a_10_nm_film_percent": 25, "width_of_hyperbolic_range_eV": 0.0, "absorption_of_a_small_sphere_in_water_um2_per_um3": {"400 to 700 nm": 18, "700 to 1350 nm": 3.9}, "mean_interband_ε2_from_800_to_2500_nm": 57}, "ground_state": {"method": "r²SCAN", "program": "dft", "energy_above_hull_meV_per_atom": 25, "magnetic_order": "none"}, "notes_on_the_results": {"notes": ["The free electrons' plasma energy is 3.41 eV (4.2 at 27° from a, 3.3 at 18° from c and 2.6 along b). The plasmon is given for light polarised in the direction in which the crystal conducts best. That polarisation's ε₁ first rises through zero at 7.33 eV, but with an ε₂ of 3.2 that is too damped to count as a plasmon. With such a loss a zero counts only if its width is under a fifth of its energy, and this one's width is 6.65 eV. That polarisation has no plasmon up to 24 eV.", "For light polarised in the direction in which the crystal conducts best, the ε₂ of the transitions between bands is already over 1 at 0.3 eV, the lowest energy that is looked at, so no onset is given.", "At 633 nm, depending on the polarisation, the reflectance runs from 63 to 66%, a contrast of 4 points by the unrounded values.", "The absorption of a small sphere of it in water has no strong, clear peak between 0.5 and 5 eV, but rises to 82 μm² per μm³ by 5 eV. The sphere's plasmon needs ε₁ near −3.5 and a small ε₂.", "From 7.04 eV to 7.40 eV, ε₁ is negative for one polarisation and positive for another, and that is the widest of several such stretches. But to count as hyperbolic it has to be larger in size than ε₂ in both, and no such range is 0.05 eV wide. Within that stretch it comes nearest at 7.19 eV, where ε is −0.17 + 3.4i at 4° from a and 0.16 + 3.3i along b."]}, "run_times": {"this_property": ["r²SCAN single point with independent-particle optics (11 atoms, 360 k-points, 180-point k-mesh for the optics, 191 bands, k·p interpolation between the k-points): 74 s on 16 vCPUs (AMD EPYC)."]}}